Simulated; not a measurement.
{"formula": "Ca3LaPt4", "space_group": "P4/mmm", "property": "relaxed structure and formation energy", "method": {"name": "r²SCAN", "program": "our DFT code", "known_error": "On alloys and other crystals with few anions or none in our tests, it missed measured formation enthalpies by 0.05 eV per atom and volumes by 1.5% on average. Its competing phases and elements may have used any of our builds. Put on one zero, their energies agreed within 0.13 meV per atom in nine of ten, but about one magnetic run in fifty ended in another state."}, "notes": ["A learned potential took the relaxation's first steps, and DFT finished it. No distortion of lower symmetry was looked for, except any that an order of spins or orbitals brings, so the crystal may be unstable against one.", "The values with spin–orbit coupling rest on a further run, with no atom moved. All the others leave it out. In our tests on six compounds, our DFT code and VASP differed by 0.01 eV per atom on average in the coupling's effect on the formation energy.", "The hull is built from a list of measured and predicted phases of these elements, in the same method. Most of those were relaxed by a learned potential and then loosely by DFT, which in a few left the potential's cell as it was.", "In our tests the cohesive energies of 22 transition metals missed by 0.4 eV per atom on average, and a compound carries its elements' errors in proportion.", "The states at the Fermi level are averaged over about 0.1 eV.", "A label such as Ca1 counts that element's sites, in the structure's order.", "The formation energy is relative to fcc Ca, double hcp La and fcc Pt.", "Our list of phases has no other structure of this formula, so none was compared."], "values": {"formation_energy_eV_per_atom": -1.021, "energy_above_hull_meV_per_atom": 38, "cohesive_energy_eV_per_atom": 5.13, "band_gap_eV": 0.0, "states_at_fermi_level_per_eV_per_atom": 0.31, "unenhanced_sommerfeld_coefficient_mJ_per_K2_per_mol_of_atoms": 0.73, "density_g_per_cm3": 9.92, "volume_Å3_per_atom": 21.75, "magnetic_order": "none", "formation_energy_with_spin_orbit_eV_per_atom": -0.958, "band_gap_with_spin_orbit_eV": 0.0, "states_at_fermi_level_with_spin_orbit_per_eV_per_atom": 0.31, "dimensions_of_bonding": 3, "is_polar": false, "nearest_neighbours_Å": {"Ca–Pt": 3.04, "La–Pt": 3.05}, "neighbours": {"Ca1": "8 Pt at 3.04 Å and 6 Ca (2 at 3.50 and 4 at 3.52 Å)", "Ca2": "8 Pt at 3.05 Å, 2 Ca at 3.50 Å and 4 La at 3.52 Å", "Ca3": "8 Pt at 3.04 Å, 2 La at 3.50 Å and 4 Ca at 3.52 Å", "La": "8 Pt at 3.05 Å and 6 Ca (2 at 3.50 and 4 at 3.52 Å)", "Pt": "6 Ca (4 at 3.04 and 2 at 3.05 Å), 2 La at 3.05 Å and 6 Pt (1 at 3.48 and 5 at 3.52 Å)"}, "lowest_mixture_of_other_formulas": [{"formula": "CaPt", "space_group": "P6_3/mmc", "share_of_atoms": 0.5, "formation_energy_eV_per_atom": -0.971, "structure_is_by_analogy": true}, {"formula": "CaLaPt2", "space_group": "Amm2", "share_of_atoms": 0.5, "formation_energy_eV_per_atom": -1.148, "structure_is_from": "Alexandria"}], "energy_above_that_mixture_meV_per_atom": 38}, "structure": {"cell": {"a": 4.984, "c": 7.004}, "sites": [["Ca", "1a", 0, 0, 0], ["Ca", "1b", 0, 0, 0.5], ["Ca", "1c", 0.5, 0.5, 0], ["La", "1d", 0.5, 0.5, 0.5], ["Pt", "4i", 0, 0.5, 0.2484]], "relaxed_in": "r²SCAN", "before_relaxation": {"source": "a calculated one from the Alexandria database", "space_group": "P4/mmm", "cell": {"a": 4.993, "c": 7.111}, "sites": [["Ca", "1a", 0, 0, 0], ["Ca", "1b", 0, 0, 0.5], ["Ca", "1c", 0.5, 0.5, 0], ["La", "1d", 0.5, 0.5, 0.5], ["Pt", "4i", 0, 0.5, 0.2507]]}}, "notes_on_the_results": {"notes": ["The relaxed crystal is itself among the listed phases, one from Alexandria.", "No lower state came from starting with parallel spins."]}, "run_times": {"relaxation_and_ground_state": ["The learned potential PET-MAD, first guess at the structure, which DFT may not use (8 atoms): 11 s on 4 vCPUs (AMD EPYC).", "Our DFT code, r²SCAN single point, 5 runs (8 atoms): from 7 s (245 k-points, light settings) to 14 s (490 k-points) on 4 vCPUs (AMD EPYC), summing to 54 s.", "Our DFT code, r²SCAN relaxation (8 atoms, 216 k-points, 5 steps): 15 s on 4 vCPUs (AMD EPYC).", "Our DFT code, r²SCAN single point with band energies (8 atoms, 256 k-points, bands at 144 k-points): 7 s on 16 vCPUs (AMD EPYC).", "Our DFT code, r²SCAN single point with density of states (8 atoms, 108 k-points, 864-point k-mesh for the density of states): 12 s on 4 vCPUs (AMD EPYC).", "Our DFT code, r²SCAN+SOC single point with density of states (8 atoms, 108 k-points, 864-point k-mesh for the density of states): 22 s on 16 vCPUs (AMD EPYC).", "Together these used 14 vCPU-minutes."]}}